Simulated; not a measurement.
{"formula": "C8H6Br4", "space_group": "P-1", "property": "spin–orbit splittings at the band edges", "method": {"name": "r²SCAN with spin–orbit coupling", "program": "dft", "known_error": "In our tests on 11 semiconductors with no atom heavier than tellurium, r²SCAN's split-off energies were typically 5% under the measured ones (in Carrier and Wei, arXiv:cond-mat/0403409), while its gaps are usually too narrow, and its spin splittings have had only one test against measurement (Sakano et al., arXiv:1205.3005)."}, "notes": ["The bands, and so the gap, were made self-consistent with spin–orbit coupling, with no atom moved.", "The crystal has an inversion, which with time reversal keeps every level twofold, so no band's spins are split.", "Coordinates of k are in the reciprocal axes of the conventional cell.", "The remaining notes are on the crystal's structure and ground state.", "In a crystal of molecules, the gap in r²SCAN+rVV10 was typically 35 to 45% narrower than by G₀W₀ in our tests."], "structure": {"cell": {"a": 4.272, "b": 7.339, "c": 8.697, "alpha": 72.47, "beta": 83.65, "gamma": 85.02}, "sites": [["C", "2i", 0.0084, 0.2078, 0.1458], ["C", "2i", 0.2606, 0.0995, 0.074], ["C", "2i", 0.3708, 0.1747, 0.9114], ["C", "2i", 0.3951, 0.9229, 0.1609], ["H", "2i", 0.1393, 0.882, 0.7557], ["H", "2i", 0.1325, 0.6951, 0.9444], ["H", "2i", 0.2688, 0.3109, 0.8416], ["Br", "2i", 0.1925, 0.3783, 0.2484], ["Br", "2i", 0.2559, 0.8096, 0.3812]], "relaxed_in": "r²SCAN+rVV10", "starting_structure": "a measured one from the Crystallography Open Database"}, "values": {"r²SCAN_gap_without_the_coupling_eV": 3.13, "r²SCAN_gap_with_the_coupling_eV": 3.12, "valence_top_at": "zone-boundary point k = (0, 0.5, 0.5)", "conduction_bottom_at": "zone-boundary point k = (0, 0, 0.5)", "valence_spin_splitting_meV": 0, "valence_spin_splitting_coefficient_α_eV_Å": 0, "conduction_spin_splitting_meV": 0, "conduction_spin_splitting_coefficient_α_eV_Å": 0}, "ground_state": {"method": "r²SCAN+rVV10", "program": "dft", "energy_above_hull_meV_per_atom": 141, "magnetic_order": "none"}, "notes_on_the_results": {"notes": ["Without the coupling, neither edge is a threefold level that lies clear of the other bands, so no split-off energy is given."]}, "run_times": {"this_property": ["r²SCAN single point (18 atoms, 36 k-points): 9 s on 4 vCPUs (AMD EPYC).", "r²SCAN single point (18 atoms, 160 k-points): 8 s on 16 vCPUs (AMD EPYC).", "r²SCAN single point with band energies, 2 runs (18 atoms, 36 k-points): 6 s (bands at 30 k-points) and 8 s (bands at 133 k-points) on 16 vCPUs (AMD EPYC).", "r²SCAN single point with band energies (18 atoms, 36 k-points, bands at 15 k-points): 10 s on 4 vCPUs (AMD EPYC).", "r²SCAN+SOC single point with band energies (18 atoms, 36 k-points, with a search for the band edges over many further k-points): 8 s on 16 vCPUs (AMD EPYC).", "Together these used 9.3 vCPU-minutes."]}}